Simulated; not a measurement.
{"formula": "CoCr3(PO4)4", "space_group": "Pm", "property": "effective masses", "method": {"name": "r²SCAN+U without spin–orbit coupling or phonons, as the bare bands' conductivity masses, averaged over each edge's carriers at 300 K", "program": "The DFT code and BoltzTraP2 26.3.1"}, "notes": ["A carrier's mass is the harmonic mean over directions.", "The distance to the next band is the least at one k-point, among the states within 0.1 eV of the edge.", "A density-of-states mass is that of one band with both spins which would hold as many carriers.", "The moments are held in their order, which a real crystal may have lost at 300 K. Another order, even of nearly the same energy, can halve or double a heavy mass.", "Values are capped at 50 mₑ. A heavier mass is only rough, and the interpolation's noise can make it far too light.", "These masses can depend strongly on the U, and with the same U two codes differed by a quarter in one of our tests. Real carriers in such a crystal may hop as small polarons, which are left out.", "Coordinates of k are in the reciprocal axes of the conventional cell.", "The remaining notes are on the crystal's structure and ground state.", "In our tests on oxides, the gap in r²SCAN with a U missed measured ones by 0.5 eV on average, and was about as often too wide as too narrow.", "r²SCAN+U can choose the wrong magnetic order, or give one to a crystal that really has none."], "caution": "Some of these results are doubtful; see the notes after them.", "values": {"electron_mass_mₑ": 27, "electron_masses_by_direction_mₑ": {"along a": 10, "along b": "over 50", "along c": "over 50"}, "electron_density_of_states_mass_mₑ": 9.3, "effective_density_of_conduction_states_at_300_K_per_cm3": 7.2e+20, "conduction_bottom_at": "zone-boundary point k = (0.5, 0.5, −0.5)", "distance_to_the_next_conduction_band_of_its_spin_eV": 0.01, "distance_to_the_conduction_bottom_of_the_other_spin_eV": 2.83, "hole_mass_mₑ": 3.7, "hole_masses_by_direction_mₑ": {"along c": 2.3, "along a": 3.3, "along b": 16}, "hole_density_of_states_mass_mₑ": 3.4, "effective_density_of_valence_states_at_300_K_per_cm3": 1.6e+20, "valence_top_at": "zone-boundary point k = (0, 0.5, 0)", "distance_to_the_next_valence_band_of_its_spin_eV": 0.11, "distance_to_the_valence_top_of_the_other_spin_eV": 0.89}, "structure": {"cell": {"a": 4.719, "b": 5.658, "c": 9.702, "beta": 90.85}, "sites": [["Co", "1a", -0.0061, 0, 0.0096], ["Cr", "1a", 0.3906, 0, 0.5087], ["Cr", "1b", 0.4971, 0.5, 0.0473], ["Cr", "1b", 0.8923, 0.5, 0.5474], ["P", "1a", 0.5558, 0, 0.1893], ["P", "1a", 0.8364, 0, 0.6895], ["P", "1b", 0.0633, 0.5, 0.867], ["P", "1b", 0.3252, 0.5, 0.3648], ["O", "1a", 0.1508, 0, 0.6661], ["O", "1a", 0.2367, 0, 0.1616], ["O", "1a", 0.614, 0, 0.3426], ["O", "1a", 0.7806, 0, 0.8433], ["O", "1b", 0.1216, 0.5, 0.7139], ["O", "1b", 0.2583, 0.5, 0.2126], ["O", "1b", 0.6413, 0.5, 0.3902], ["O", "1b", 0.7482, 0.5, 0.8918], ["O", "2c", 0.2208, 0.2907, 0.9418], ["O", "2c", 0.1739, 0.2899, 0.4426], ["O", "2c", 0.7025, 0.2123, 0.1157], ["O", "2c", 0.6794, 0.2098, 0.6137]], "relaxed_in": "r²SCAN+U (U = 2.3 eV on Co and 1 eV on Cr)", "starting_structure": "a calculated one from the Materials Project"}, "ground_state": {"method": "r²SCAN+U", "program": "dft", "energy_above_hull_meV_per_atom": 34, "magnetic_order": "ferrimagnetic", "kind_of_order_is_decided_in_this_method": false}, "notes_on_the_results": {"notes": ["Electrons, whose edge lies at the zone-boundary point k = (0.5, 0.5, −0.5): 10.2 mₑ along a, 110 along b and 280 along c, with a harmonic mean of 27.1. Their density-of-states mass, that of one band with both spins which would hold as many carriers as all their valleys do, is 9.34 mₑ. At the edge's own wavevector, the next band of its spin lies 0.24 eV higher. Among the states within 0.1 eV of the edge, that vertical distance falls to about 0.01 eV. The other spin's edge lies about 2.83 eV higher.", "HSE06 puts the valence top at zone-boundary point k = (0.5, 0, 0), so the holes' masses may differ from these.", "The gap of these bands, 0.82 eV, is well under HSE06's, 2.22, but HSE06 can overstate the gaps of such compounds, so either may be the nearer."], "on_the_method": {"known_error": "We have no test on magnets or on bands as narrow as its electrons' and holes', whose masses depend strongly on the functional and the U, and whose real carriers often hop as small polarons."}}, "run_times": {"this_property": ["r²SCAN+U single point with band energies, 5 runs (24 atoms, 168 k-points, spin-polarised): from 45 s (bands at 57 k-points) to 2.1 min (bands at 320 k-points) on 16 vCPUs (AMD EPYC), summing to 7.7 min.", "BoltzTraP2, band interpolation and Boltzmann transport (24 atoms, 7 bands, 571 irreducible k-points): 6 s on 4 vCPUs (Intel Xeon).", "Together these used 2.1 vCPU-hours."]}}